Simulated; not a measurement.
{"step": "the O vacancy + H₂ → 2 H on its cations", "site": "a vacancy of O", "place": "2.6 Å into the amorphous InGaZn₄O₇ from interface 2, amorphous InGaZn₄O₇ over amorphous Al₂O₃", "stack": "amorphous Al₂O₃ on amorphous InGaZn₄O₇", "series": ["the reactions of one O vacancy (at O139, a vacancy of O) in a stack of amorphous Al₂O₃ on amorphous InGaZn₄O₇, by the reagent", "the step the O vacancy + H₂ → 2 H on its cations, at the O vacancy of amorphous InGaZn₄O₇ in a stack of amorphous Al₂O₃ on amorphous InGaZn₄O₇, by its depth at interface 2, amorphous InGaZn₄O₇ over amorphous Al₂O₃"], "model": "The clean cell has 273 atoms and is 11.0 × 11.0 Å in the plane. It repeats 14 Å of amorphous InGaZn₄O₇ and 11 Å of amorphous Al₂O₃, with no vacuum. The periodic stack has 14 Å of amorphous InGaZn₄O₇ and 11 Å of amorphous Al₂O₃, with two abrupt interfaces and no hydrogen. Both glasses were melted and quenched together, with walls to keep their cations from mixing, on the learned potential NEP89, and then annealed on the learned potential PET-MAD, while a restraint kept the layers from polarising along the normal. This one was chosen from 10 that r²SCAN relaxed, by their energies, gaps, built-in fields and odd coordinations. r²SCAN aged it by keeping whichever of 490 local disturbances lowered it, and relaxed its atoms and its period at a fixed area. The disorder of so small a cell leaves a built-in field of about 0.6 V/nm in the amorphous Al₂O₃, in r²SCAN. It is one model of many possible local structures.", "method": "Plane-wave PAW DFT in our DFT code, with waves that fade out about a cutoff of 510 eV and end at 561, the one k-point (¼, ¼, ¼) and 0.01 eV of Gaussian smearing. A model of springs sketched routes for this step, with its possible partners and the sides from which they meet. A learned potential followed those, and proposed 3 routes. The meta-GGA r²SCAN took a single point at each one's top, and relaxed the ends of each, with all atoms free in a fixed lattice. It ran a climbing-image nudged elastic band of five inner images on 2 of them, and the one with about the lowest top is given, with a preference for the named bonds and for low ends. The screened hybrid HSE06 then relaxed that route's ends and band again. The values in the double range-separated hybrid HISS are single points on HSE06's structures. The values in r²SCAN+rVV10 and the GGA RPBE are single points on r²SCAN's structures. The periodic images of each stage's fitted dipole are removed by this study's own model of layered dielectrics. Every functional's start, top and end were solved with a search for lower electronic states. This is one step at one site of one model, and another mechanism can be lower. The energies have no vibrations, tunnelling or temperature.", "known_errors": "Against 10 measured activation energies of H₂'s reaction with dangling bonds and of the H's loss, with zero-point terms, HSE06 was 0.35 eV off on average (16% of their size). That missed our marks, but beat predicting no change between like cases. The others' mean misses were: HISS 0.36 eV (17%), r²SCAN 0.39 eV (18%). At the Si and Ge of a channel, its barriers counted from H₂ in the gas were on average 0.33 eV too low (21%), and its energies to free an H atom 0.48 eV too high (18%). Some of the measured barriers count from H₂ dissolved in the oxide, which could move that first error by 0.1 eV (6%) either way. Those are all in Si, SiGe, SiC or SiO₂, and no other material's, passivant's or step's energy was checked. In 162 cases drawn at random, a wider search from another seed found a top over 0.1 eV lower in r²SCAN for 11, by up to 1.05 eV (65% of its barrier). In 124 cases, VASP's r²SCAN barrier on the same structures differed by 0.01 eV on average (0.9%). A site alone was relaxed once from the clean stack's structure, with no search for lower forms. ", "notes": ["The two paths differ in whether In21–Zn44, In21–O271, Zn42–O224, In20–O113, In21–O108, Zn44–O120 and In12–O108 change, so some of the functionals' spread may come from that.", "HSE06's start relaxed to another structure than r²SCAN's, with an atom over 0.7 Å away, so their reaction energies and the barriers from there can't be compared.", "In r²SCAN, r²SCAN+rVV10 and RPBE the start has two electrons in the stack's own bands, or on atoms further from the site. Its energy then may depend on this thin cell, so no barrier or reaction energy uses it."], "conventions": "The reaction energy is the end's less the start's. Each is this route's own local minimum, with the reactants or the products side by side, and their lowest form can lie well under it. Atoms keep their numbers in the clean stack, but for added ones and the site's own H, which follow those, and z runs across the layers. Each near atom is given in one periodic image, so a bond may cross the cell's edge. An IAO charge is an atom's charge in our DFT code's intrinsic atomic orbitals.", "bonds_in_HSE06": {"broken": ["In21–Zn44", "In21–O271", "Zn42–O224", "H274–H275"], "formed": ["In17–H274", "In20–O113", "In21–O108", "In21–H275", "Zn44–O120", "Zn47–H275"]}, "barrier_eV": {"HSE06": 1.12, "HISS": 1.35}, "reverse_barrier_eV": {"HSE06": 1.31, "HISS": 1.55, "r²SCAN": 1.2, "r²SCAN+rVV10": 1.2, "RPBE": 1.09}, "reaction_energy_eV": {"HSE06": -0.2, "HISS": -0.2}, "eV over the neutral site alone and H₂ in the gas": {"start": {"HSE06": 0.7, "HISS": 0.41}, "top": {"HSE06": 1.82, "HISS": 1.76, "r²SCAN": 1.68, "r²SCAN+rVV10": 1.59, "RPBE": 2.32}, "end": {"HSE06": 0.51, "HISS": 0.21, "r²SCAN": 0.48, "r²SCAN+rVV10": 0.4, "RPBE": 1.23}}, "agreement_of_the_functionals": "The hybrids' path and the others' join different structures, so their values can't be compared.", "paths": {"HSE06": {"distance_along_it_angstrom": [0.0, 0.98, 2.1, 3.16, 4.31, 5.43, 6.41], "uncorrected_energy_eV": [0.0, 0.09, 0.45, 0.59, 1.12, 0.01, -0.2], "lengths_angstrom": {"In17–H274": [2.29, 2.33, 2.3, 2.27, 1.85, 1.77, 1.82], "In20–O113": [2.83, 2.88, 2.84, 2.72, 2.64, 2.62, 2.5], "In20–H275": [2.66, 3.05, 3.0, 3.04, 2.83, 2.75, 3.31], "In21–Zn44": [2.68, 2.69, 2.72, 3.03, 3.34, 3.4, 3.45], "In21–O108": [3.45, 3.44, 3.23, 2.37, 2.45, 2.37, 2.3], "In21–O271": [2.21, 2.21, 2.98, 3.73, 4.09, 4.11, 4.18], "In21–H274": [3.2, 3.14, 3.29, 3.07, 2.74, 2.81, 2.4], "In21–H275": [2.81, 3.05, 2.96, 2.66, 1.93, 1.78, 1.88], "Zn42–O224": [2.14, 2.14, 2.19, 2.16, 2.29, 2.49, 2.63], "Zn44–O120": [3.18, 3.11, 2.8, 2.19, 2.01, 2.04, 2.07], "Zn47–H275": [3.19, 2.53, 2.72, 2.74, 2.72, 2.38, 1.82], "H274–H275": [0.77, 0.75, 0.75, 0.75, 0.94, 2.15, 2.35]}}, "r²SCAN": {"distance_along_it_angstrom": [0.0, 0.71, 1.33, 2.01, 3.07, 3.66, 4.16], "uncorrected_energy_eV": [0.0, 0.02, 0.19, 0.66, -0.29, -0.5, -0.54], "lengths_angstrom": {"In12–O108": [2.89, 2.89, 2.7, 2.35, 2.38, 2.33, 2.3], "In17–H274": [2.33, 2.3, 2.16, 1.83, 1.77, 1.8, 1.82], "In20–H275": [3.0, 3.11, 2.84, 2.8, 2.7, 3.11, 3.34], "In21–H274": [3.09, 2.82, 2.77, 2.72, 2.78, 2.62, 2.41], "In21–H275": [2.59, 2.52, 2.37, 1.9, 1.79, 1.86, 1.92], "Zn47–H275": [3.11, 2.69, 2.73, 2.71, 2.43, 1.95, 1.76], "H274–H275": [0.76, 0.75, 0.75, 0.96, 2.12, 2.34, 2.33]}}}, "hydrogen's_vibrations_in_r²SCAN": {"moving_atoms_with_all_others_held": ["H274", "H275"], "harmonic_modes_per_cm": {"start": [280, 382, 575, 778, 833, 4024], "top": ["104i", 526, 763, 995, 1124, 1446], "end": [542, 620, 925, 1031, 1227, 1469], "H₂ in the gas": [4437]}, "zero_point_energy_to_add_eV": {"barrier": {"H": -0.125, "D": -0.088}, "top_over_H₂_in_the_gas": {"H": 0.03, "D": 0.02}, "reverse_barrier": {"H": -0.059, "D": -0.042}, "reaction_energy": {"H": -0.066, "D": -0.046}}}, "rates": {"about": "Estimates as (kT/h) exp(−barrier/kT), with any zero-point term above, and with no entropy or tunnelling. They are for atoms that already lie as at that end, so the supply of a reactant isn't in them. A barrier under 0.15 eV has none, nor has a path with no top between its ends, or an end that is held or that lies over a dip. The isotope ratio is from the harmonic partition functions of the modes above. An error of 0.1 eV is a factor of 18 at 125 °C, and of 6 at 400 °C.", "forward at 125 °C": {"log10_per_second": {"HSE06": 0.3, "HISS": -2.6}, "rate_over_that_with_D_for_every_moving_H": 4.1}, "forward at 400 °C": {"log10_per_second": {"HSE06": 5.7, "HISS": 4.0}, "rate_over_that_with_D_for_every_moving_H": 2.6}, "reverse at 125 °C": {"log10_per_second": {"HSE06": -2.9, "HISS": -6.0, "r²SCAN": -1.5, "r²SCAN+rVV10": -1.5, "RPBE": -0.1}, "rate_over_that_with_D_for_every_moving_H": 1.8}, "reverse at 400 °C": {"log10_per_second": {"HSE06": 3.8, "HISS": 2.0, "r²SCAN": 4.6, "r²SCAN+rVV10": 4.6, "RPBE": 5.4}, "rate_over_that_with_D_for_every_moving_H": 1.6}}, "electrons_in_HSE06": {"gap of amorphous InGaZn₄O₇, eV": 2.47, "start": {"iao_charges": {"H274": -0.04, "H275": 0.09, "In21": 0.49, "In17": 1.15, "In20": 1.22}, "localised orbitals over the valence edge of amorphous InGaZn₄O₇": [{"eV": 1.8, "spin": "both", "filling": 1.0, "largest_shares": {"In21": 0.21, "Zn44": 0.19, "O120": 0.1, "O224": 0.08}}]}, "top": {"iao_charges": {"H274": -0.11, "H275": -0.03, "In21": 0.67, "In17": 1.05, "In20": 1.22}, "localised orbitals over the valence edge of amorphous InGaZn₄O₇": [{"eV": 2.23, "spin": "both", "filling": 1.0, "largest_shares": {"In21": 0.17, "H275": 0.14, "H274": 0.14, "O120": 0.08}}]}, "end": {"iao_charges": {"H274": -0.25, "H275": -0.35, "In21": 0.98, "In17": 0.99, "In20": 1.24}, "localised orbitals over the valence edge of amorphous InGaZn₄O₇": [{"eV": 0.41, "spin": "both", "filling": 1.0, "largest_shares": {"H274": 0.15, "H275": 0.15, "O260": 0.07, "O92": 0.05}}]}}, "ends_in_HSE06": {"start": [{"atom": "H274", "bonds_angstrom": {"H275": 0.766}}, {"atom": "H275", "bonds_angstrom": {"H274": 0.766}}, {"atom": "In21", "bonds_angstrom": {"O131": 2.175, "O271": 2.213, "O120": 2.243, "O224": 2.293, "Zn44": 2.681}}, {"atom": "In17", "bonds_angstrom": {"O260": 2.019, "O84": 2.06, "O240": 2.136, "O75": 2.157, "O226": 2.214}}, {"atom": "In20", "bonds_angstrom": {"O120": 2.037, "O135": 2.081, "O109": 2.162, "O240": 2.219, "O226": 2.275}}], "end": [{"atom": "H274", "bonds_angstrom": {"In17": 1.817}}, {"atom": "H275", "bonds_angstrom": {"Zn47": 1.824, "In21": 1.884}, "bond_angles_degrees": [118.7]}, {"atom": "In21", "bonds_angstrom": {"H275": 1.884, "O131": 2.137, "O224": 2.151, "O120": 2.157, "O108": 2.297}}, {"atom": "In17", "bonds_angstrom": {"H274": 1.817, "O260": 2.083, "O84": 2.155, "O240": 2.206, "O75": 2.219, "O226": 2.31}}, {"atom": "In20", "bonds_angstrom": {"O135": 2.121, "O109": 2.168, "O226": 2.175, "O120": 2.244, "O240": 2.262, "O113": 2.497}}]}, "near_atoms_in_HSE06_angstrom": {"start": {"H275": [-0.46, -0.06, -0.05], "H274": [0.06, 0.43, 0.23], "In21": [0.0, -2.73, 0.67], "In17": [-0.69, 2.21, -1.01], "O108": [1.6, 0.02, 1.99], "Zn47": [2.36, 1.28, 0.61], "O120": [-1.23, -1.64, -0.85], "In20": [-1.02, -0.6, -2.59], "O131": [-0.69, -1.51, 2.33], "Ga11": [-0.2, 0.33, 2.83], "O240": [0.15, 1.28, -2.74], "O226": [-2.39, 0.92, -1.6], "O75": [1.18, 2.74, -0.09], "Zn36": [-2.56, -0.97, 1.77], "O85": [-2.0, 0.77, 2.41], "O67": [2.68, -2.03, -1.03], "O260": [-1.38, 3.22, 0.6], "Zn39": [2.17, 1.45, -2.62], "O89": [3.55, 1.14, -0.94], "Ga6": [0.33, 3.53, 1.61], "O109": [0.66, -1.64, -3.47], "O224": [1.89, -3.24, 1.87], "Zn50": [4.07, -0.81, -0.51], "O84": [-1.33, 3.39, -2.57], "Zn44": [0.35, -4.33, -1.46], "Al177": [-0.69, 2.45, -4.03], "Zn25": [2.84, -3.65, 0.11], "O113": [-2.92, -2.65, -3.02], "O135": [-1.97, -0.61, -4.45], "O271": [-1.92, -3.69, 1.22], "Al152": [-2.38, -2.3, -4.67], "Zn42": [1.12, -4.93, 2.93]}, "top, those over 0.1 Å from the start": {"H275": [0.0, 0.0, 0.0], "H274": [-0.58, 0.71, 0.22], "In21": [0.62, -1.72, 0.63], "O120": [-0.73, -2.42, -1.13], "In20": [-0.99, -0.76, -2.54], "O131": [-0.76, -1.41, 2.34], "Ga11": [-0.22, 0.44, 2.9], "O226": [-2.4, 0.71, -1.71], "Zn36": [-2.57, -0.73, 1.81], "O85": [-2.0, 0.95, 2.51], "O224": [1.91, -3.1, 1.71], "O84": [-1.37, 3.29, -2.53], "Zn44": [0.21, -4.12, -1.66], "Zn25": [2.98, -3.68, 0.1], "O113": [-2.88, -2.55, -2.96], "O271": [-2.78, -3.88, 1.32]}, "end, those over 0.1 Å from the start": {"H275": [1.41, -0.11, -0.41], "H274": [-0.78, 0.45, 0.22], "In21": [0.6, -1.48, 0.6], "In17": [-0.74, 1.91, -0.86], "O108": [1.54, -0.06, 2.14], "Zn47": [2.25, 1.25, 0.48], "O120": [-0.59, -2.31, -1.0], "In20": [-1.01, -0.76, -2.57], "O131": [-0.79, -1.4, 2.21], "Ga11": [-0.27, 0.46, 2.91], "O240": [0.15, 1.17, -2.74], "O226": [-2.45, 0.67, -1.79], "Zn36": [-2.6, -0.69, 1.77], "O85": [-2.06, 0.94, 2.59], "O109": [0.69, -1.75, -3.49], "O224": [1.85, -2.93, 1.57], "O84": [-1.35, 3.24, -2.44], "Zn44": [0.25, -4.09, -1.64], "Al177": [-0.66, 2.37, -3.96], "Zn25": [2.96, -3.67, 0.1], "O113": [-2.77, -2.5, -2.91], "O135": [-1.86, -0.64, -4.51], "O271": [-2.74, -3.9, 1.3], "Zn42": [1.0, -5.0, 2.96]}}, "other_routes_in_r²SCAN": ["Its top lies 0.08 eV over the given one's."], "run_times": ["r²SCAN relaxation in our DFT code (273 atoms): 41 s on 16 vCPUs (AMD EPYC).", "r²SCAN single point with a search for lower states in our DFT code, 5 runs (272 to 274 atoms): 143 to 260 s each on 16 vCPUs (AMD EPYC, Intel Xeon).", "sketches of the reaction's routes from a model of springs: 5 s on 2 vCPUs (AMD EPYC).", "searches for saddles and their ends with a learned potential, and not DFT (274 atoms): 74 s on one shared H100.", "r²SCAN single point in our DFT code, 3 runs (274 atoms): 38 to 77 s each on 16 vCPUs (AMD EPYC, Intel Xeon).", "r²SCAN relaxation of a reaction's end in our DFT code, 7 runs (272 to 274 atoms): 88 to 411 s each on 16 vCPUs (AMD EPYC, Intel Xeon).", "r²SCAN elastic band in our DFT code, 2 runs (274 atoms): 1,835 to 4,192 s each on 16 vCPUs (Intel Xeon).", "HSE06 relaxation in our DFT code (273 atoms): 400 s on 16 vCPUs (AMD EPYC).", "HSE06 single point with a search for lower states in our DFT code (273 atoms): 607 s on 32 vCPUs (AMD EPYC).", "HSE06 relaxation of a reaction's end in our DFT code, 3 runs (272 to 274 atoms): 19 to 47 s each on one H200.", "HSE06 elastic band in our DFT code (274 atoms): 143 s on one H200.", "HSE06 single point with a search for lower states in our DFT code, 4 runs (272 to 274 atoms): 35 to 36 s each on one H200.", "HISS single point with a search for lower states in our DFT code, 4 runs (272 to 274 atoms): 53 to 70 s each on one H200.", "HISS single point with a search for lower states in our DFT code (273 atoms): 625 s on 32 vCPUs (AMD EPYC).", "RPBE single point with a search for lower states in our DFT code, 5 runs (272 to 274 atoms): 94 to 351 s each on 16 vCPUs (AMD EPYC, Intel Xeon).", "r²SCAN+rVV10 single point with a search for lower states in our DFT code, 5 runs (272 to 274 atoms): 128 to 287 s each on 16 vCPUs (AMD EPYC, Intel Xeon).", "r²SCAN displacements of hydrogen in our DFT code, 3 runs (274 atoms): 282 to 672 s each on 16 vCPUs (AMD EPYC, Intel Xeon)."]}